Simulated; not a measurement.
{"material": "amorphous SiO₂/largely crystalline HfO₂ with an oxide layer of Ra", "family": "dipole layers between amorphous silica and largely crystalline hafnia", "design": {"dopant": "Ra", "codopant": null, "share": 50}, "added_cations_1e14_per_cm2": {"Ra": 7.26}, "method": "Learned potentials made this structure. NEP89 quenched the two films, and PET-MAD relaxed them, and then, with every mass set to 25 u, melted the middle of the stack at 5000 K, held it at 3200 K for 4.5 ps, cooled it to 1400 K in 9 ps and then to 100 K, and relaxed it. r²SCAN at 500 eV (PAW, Γ point, dipole correction) then relaxed it for up to 12 steps, towards 0.12 eV/Å. Atoms tagged 0 stayed where the potentials put them, and those tagged 2 moved as one body. The undoped stacks' and crystalline oxides' values were calculated beforehand in the DFT code, with the same PAW files. A threshold shift is the vacuum step of a blank, which is the same stack with a layer of HfO₂, less this stack's.", "check_against_measurements": "This method missed its check: for six elements, differences between mean shifts were 0.32 V off, where 0.25 was allowed and predicting no change gives 0.44. That supports a large change's direction, and not its size. The other quantities are unchecked. No measured shift was compared for Ra.", "limits": "There is no silicon channel, gate metal or fixed charge, and the layer was put at the interface by hand. The potentials have no explicit long-range electrostatics. PET-MAD's energies favour large dipoles more than r²SCAN's do, so it probably exaggerates differences between layers. The slab's free faces can set its gap. The melt's height is fixed by an assumed volume for each oxide, which the added thickness mostly repeats.", "note": "This is one small glass. Its step scatters from glass to glass by 0.6 to 1.2 V, depending on the layer, so only the mean of many is a prediction. A state's shares are as the DFT code divides it among the atoms, and another division would give other shares.", "zero_of_the_shifts": "The blank only adds HfO₂ to HfO₂, which should shift nothing, yet its vacuum step lies 0.26 ± 0.05 V from that of the stack with no layer, for an unknown cause. So the zero of these shifts is unsure by about that much, and those from the blank were mostly more negative than the measured ones.", "threshold_shift_of_all_cells_V": {"mean": -1.057, "standard_error": 0.083, "cells": 127, "mean_from_the_stack_with_no_layer": -0.793}, "r2SCAN": {"vacuum_step_hafnia_less_silica_eV": -0.394, "slab_gap_eV": 3.491, "highest_filled_state_shares": {"O": 0.93, "Si": 0.0, "Hf": 0.02, "Ra": 0.04}, "lowest_empty_state_shares": {"O": 0.4, "Si": 0.0, "Hf": 0.52, "Ra": 0.07}, "threshold_shift_V": -1.435, "largest_force_left_eV_per_angstrom": 0.116, "dopants": {"Ra": {"effective_coordination_number": 6.1, "oxygen_bond_angstrom": 2.843, "share_of_its_oxygens_on_Si": 0.45, "share_of_its_oxygens_on_Hf": 0.64}}, "Si_O_Si_bridges": 42, "oxygens_on_one_Si": 11, "O_O_bonds": 0}, "structure_from_the_learned_potentials": {"cell_angstrom": [10.5, 10.5, 30.0], "elements": "O O Si O O Si O O O O Si Si O Si O O Si Si Si O Si O O O Si Si O O O O Si Si O O O O Si O O O O O Si O Si Si O Si O O O O Si O O O O O O O O Si O Si Si Si O O Si O O O O O Hf O O O O O O Hf Hf Hf Hf O Hf Hf O O O O O O O Hf O Hf O O O O O O Hf O Hf Hf O O Hf O Hf O O O O O Hf Hf Hf O O Hf O O O Hf O O O Hf Hf O O Hf O O O O Hf Hf O O O Ra Ra O Ra O O O O O Ra O Ra Ra Ra Ra", "tags": "1001110011011110011100101001010001101000000101000011000101100111111101012112212121111221111122222121122112221122212211111111222211122122121122221111111111111111", "positions_angstrom": [[2.007, 5.237, 13.341], [4.109, 6.675, 7.431], [1.584, 4.051, 7.954], [7.481, 7.484, 13.386], [6.304, 2.952, 13.462], [1.395, 3.875, 12.844], [2.352, 7.379, 5.678], [8.678, 5.124, 7.572], [3.814, 2.229, 9.977], [8.983, 3.47, 9.701], [1.629, 8.667, 6.399], [6.852, 2.699, 12.001], [9.329, 8.635, 14.987], [1.58, 8.765, 9.607], [1.379, 10.423, 12.449], [1.655, 8.47, 8.025], [7.398, 9.168, 8.488], [6.06, 7.574, 12.582], [0.904, 0.247, 10.986], [3.151, 2.902, 15.73], [3.836, 0.393, 6.256], [2.869, 3.189, 7.486], [4.772, 7.514, 13.518], [0.127, 3.354, 7.79], [1.527, 3.134, 15.631], [7.943, 5.652, 6.208], [7.91, 9.407, 5.388], [2.281, 0.042, 9.856], [6.96, 10.434, 7.567], [2.204, 7.845, 10.683], [5.672, 6.67, 7.851], [6.789, 10.482, 5.946], [5.194, 10.15, 5.706], [6.053, 9.105, 11.967], [6.083, 6.436, 11.367], [5.534, 3.272, 6.613], [7.737, 8.315, 14.857], [0.074, 8.82, 5.911], [6.182, 8.06, 8.547], [6.534, 6.389, 6.52], [7.602, 4.289, 5.335], [2.514, 9.981, 6.004], [3.943, 3.288, 6.257], [4.871, 10.301, 10.086], [9.007, 8.393, 6.113], [6.289, 10.229, 10.86], [3.984, 0.674, 7.862], [2.973, 6.073, 6.425], [8.116, 2.613, 7.238], [3.692, 1.853, 5.502], [0.072, 4.018, 11.869], [1.864, 4.106, 9.574], [9.042, 3.619, 8.086], [3.614, 4.779, 5.603], [7.008, 1.477, 5.302], [2.52, 3.07, 11.95], [8.846, 6.849, 5.56], [1.011, 2.882, 14.086], [7.174, 7.253, 15.968], [8.65, 8.45, 7.712], [5.913, 5.393, 8.819], [3.748, 0.731, 9.419], [0.191, 9.507, 10.15], [9.703, 2.926, 11.041], [3.076, 3.576, 10.507], [5.691, 5.158, 10.438], [6.52, 3.837, 10.896], [4.136, 4.773, 10.714], [7.038, 2.917, 6.072], [7.567, 9.792, 9.968], [1.665, 5.462, 7.176], [6.421, 1.17, 11.562], [0.418, 5.992, 24.692], [1.365, 2.706, 20.672], [0.887, 4.634, 20.582], [8.058, 7.733, 22.683], [5.338, 0.738, 22.878], [0.23, 7.192, 18.315], [8.103, 2.481, 24.637], [0.021, 0.908, 19.386], [0.413, 2.492, 24.697], [3.955, 1.501, 17.049], [2.982, 8.041, 20.31], [2.063, 6.219, 17.233], [6.862, 7.618, 20.811], [0.411, 9.494, 24.698], [6.81, 4.232, 24.264], [10.249, 7.691, 20.182], [9.629, 5.846, 21.071], [9.222, 2.48, 21.146], [3.638, 10.37, 16.112], [8.292, 7.572, 19.473], [8.058, 4.23, 22.679], [8.103, 9.478, 24.643], [5.338, 4.237, 22.874], [1.56, 7.743, 24.269], [0.088, 0.74, 22.881], [2.126, 0.882, 20.525], [2.808, 7.749, 22.682], [1.802, 4.515, 18.786], [5.856, 2.232, 16.539], [8.058, 0.729, 22.685], [5.338, 7.741, 22.876], [6.935, 2.153, 20.262], [7.143, 2.122, 18.074], [0.086, 7.742, 22.882], [4.222, 2.488, 23.164], [6.809, 7.733, 24.267], [4.93, 7.342, 20.141], [1.633, 6.538, 20.66], [1.558, 0.742, 24.272], [8.108, 5.977, 24.638], [9.474, 2.487, 23.166], [6.77, 5.612, 20.885], [5.662, 2.486, 24.692], [2.854, 9.494, 24.642], [7.141, 4.101, 18.653], [2.874, 7.809, 18.364], [8.084, 4.129, 20.496], [8.657, 0.598, 20.412], [0.377, 2.569, 18.386], [9.829, 4.141, 19.293], [3.948, 5.687, 16.998], [5.436, 0.727, 20.53], [2.809, 4.24, 22.678], [2.859, 5.992, 24.633], [2.856, 2.496, 24.64], [9.476, 5.986, 23.165], [8.991, 2.522, 17.326], [7.986, 0.371, 18.569], [1.733, 7.435, 15.725], [9.472, 9.489, 23.169], [6.807, 0.732, 24.269], [6.75, 9.718, 20.778], [5.665, 5.986, 24.688], [4.226, 5.989, 23.16], [2.566, 1.441, 18.603], [0.088, 4.237, 22.88], [1.434, 9.345, 20.244], [3.921, 9.835, 20.941], [1.563, 4.24, 24.267], [4.221, 9.49, 23.167], [5.66, 9.486, 24.695], [2.809, 0.746, 22.685], [0.128, 1.631, 10.706], [3.896, 10.332, 13.512], [4.581, 5.001, 14.518], [0.911, 1.917, 16.512], [0.727, 9.509, 16.998], [1.043, 4.563, 16.212], [6.842, 9.684, 14.927], [9.474, 9.394, 21.088], [4.063, 2.146, 21.017], [8.501, 2.519, 12.059], [0.747, 7.503, 13.162], [5.219, 0.84, 18.566], [4.554, 4.6, 19.355], [5.322, 8.523, 17.276], [8.862, 5.664, 17.086], [8.208, 1.391, 14.808]]}, "structure_after_r2SCAN": {"cell_angstrom": [10.5, 10.5, 30.0], "elements": "O O Si O O Si O O O O Si Si O Si O O Si Si Si O Si O O O Si Si O O O O Si Si O O O O Si O O O O O Si O Si Si O Si O O O O Si O O O O O O O O Si O Si Si Si O O Si O O O O O Hf O O O O O O Hf Hf Hf Hf O Hf Hf O O O O O O O Hf O Hf O O O O O O Hf O Hf Hf O O Hf O Hf O O O O O Hf Hf Hf O O Hf O O O Hf O O O Hf Hf O O Hf O O O O Hf Hf O O O Ra Ra O Ra O O O O O Ra O Ra Ra Ra Ra", "tags": "1001110011011110011100101001010001101000000101000011000101100111111101012112212121111221111122222121122112221122212211111111222211122122121122221111111111111111", "positions_angstrom": [[1.67, 5.296, 13.389], [4.109, 6.675, 7.431], [1.584, 4.051, 7.954], [7.515, 7.514, 13.321], [6.278, 3.004, 13.4], [1.14, 3.953, 12.792], [2.352, 7.379, 5.678], [8.678, 5.124, 7.572], [3.672, 2.206, 10.012], [8.894, 3.446, 9.662], [1.629, 8.667, 6.399], [6.784, 2.576, 11.98], [9.017, 9.041, 14.86], [1.547, 8.759, 9.61], [1.234, 10.373, 12.414], [1.655, 8.47, 8.025], [7.398, 9.168, 8.488], [6.094, 7.365, 12.522], [0.817, 0.228, 10.953], [2.591, 2.798, 15.633], [3.836, 0.393, 6.256], [2.869, 3.189, 7.486], [4.819, 7.203, 13.446], [0.127, 3.354, 7.79], [0.992, 2.999, 15.503], [7.943, 5.652, 6.208], [7.91, 9.407, 5.388], [2.239, 0.002, 9.833], [6.96, 10.434, 7.567], [2.112, 7.779, 10.654], [5.672, 6.67, 7.851], [6.789, 10.482, 5.946], [5.194, 10.15, 5.706], [5.935, 8.838, 11.775], [6.249, 6.194, 11.364], [5.534, 3.272, 6.613], [7.499, 8.46, 14.756], [0.074, 8.82, 5.911], [6.182, 8.06, 8.547], [6.534, 6.389, 6.52], [7.602, 4.289, 5.335], [2.514, 9.981, 6.004], [3.943, 3.288, 6.257], [4.836, 10.305, 10.068], [9.007, 8.393, 6.113], [6.226, 10.117, 10.878], [3.984, 0.674, 7.862], [2.973, 6.073, 6.425], [8.116, 2.613, 7.238], [3.692, 1.853, 5.502], [-0.09, 4.089, 11.71], [1.844, 4.149, 9.555], [9.042, 3.619, 8.086], [3.614, 4.779, 5.603], [7.008, 1.477, 5.302], [2.369, 3.196, 11.98], [8.846, 6.849, 5.56], [0.546, 2.92, 13.922], [7.036, 7.442, 15.918], [8.65, 8.45, 7.712], [5.913, 5.393, 8.819], [3.697, 0.719, 9.43], [0.134, 9.496, 10.084], [9.612, 2.888, 10.993], [3.0, 3.595, 10.548], [5.703, 5.005, 10.412], [6.413, 3.577, 10.74], [4.126, 4.736, 10.694], [7.038, 2.917, 6.072], [7.541, 9.794, 9.963], [1.665, 5.462, 7.176], [6.361, 0.992, 11.697], [-0.172, 5.918, 24.561], [0.803, 2.583, 20.741], [0.371, 4.502, 20.479], [7.468, 7.659, 22.552], [4.748, 0.664, 22.748], [-0.262, 7.01, 18.259], [7.512, 2.407, 24.507], [-0.519, 0.914, 19.253], [-0.178, 2.418, 24.566], [3.418, 1.406, 16.94], [2.434, 7.952, 20.115], [1.554, 6.083, 17.137], [6.305, 7.557, 20.694], [-0.179, 9.42, 24.568], [6.22, 4.158, 24.134], [9.696, 7.596, 20.044], [9.113, 5.772, 20.953], [8.616, 2.407, 21.031], [3.213, 10.258, 16.025], [7.734, 7.489, 19.357], [7.468, 4.156, 22.549], [7.512, 9.404, 24.513], [4.747, 4.163, 22.744], [0.97, 7.669, 24.138], [-0.503, 0.666, 22.75], [1.502, 0.804, 20.37], [2.218, 7.675, 22.552], [1.28, 4.264, 18.715], [5.215, 2.312, 16.481], [7.468, 0.655, 22.554], [4.747, 7.667, 22.746], [6.368, 2.073, 20.088], [6.599, 2.096, 17.901], [-0.505, 7.668, 22.752], [3.632, 2.414, 23.033], [6.218, 7.659, 24.137], [4.407, 7.313, 19.987], [1.202, 6.381, 20.529], [0.968, 0.668, 24.142], [7.517, 5.903, 24.507], [8.883, 2.413, 23.036], [6.239, 5.558, 20.807], [5.071, 2.412, 24.561], [2.263, 9.42, 24.512], [6.598, 4.052, 18.541], [2.366, 7.747, 18.187], [7.533, 4.059, 20.353], [8.093, 0.531, 20.244], [-0.164, 2.548, 18.158], [9.3, 4.032, 19.201], [3.421, 5.568, 16.907], [4.858, 0.654, 20.368], [2.219, 4.166, 22.548], [2.268, 5.918, 24.502], [2.266, 2.422, 24.51], [8.885, 5.912, 23.035], [8.437, 2.53, 17.166], [7.447, 0.33, 18.402], [1.114, 7.203, 15.636], [8.881, 9.415, 23.039], [6.217, 0.658, 24.139], [6.192, 9.665, 20.651], [5.075, 5.912, 24.558], [3.635, 5.915, 23.03], [1.973, 1.363, 18.464], [-0.503, 4.163, 22.75], [0.833, 9.208, 20.048], [3.316, 9.772, 20.791], [0.973, 4.166, 24.136], [3.631, 9.416, 23.037], [5.07, 9.412, 24.565], [2.218, 0.672, 22.555], [0.1, 1.639, 10.632], [3.895, 9.814, 13.512], [4.278, 4.724, 14.521], [0.295, 1.729, 16.259], [0.42, 9.428, 16.966], [0.427, 4.319, 16.263], [6.444, 9.698, 14.661], [8.897, 9.329, 20.957], [3.534, 2.089, 20.897], [8.435, 2.387, 11.978], [0.299, 7.556, 13.112], [4.679, 0.68, 18.412], [4.042, 4.519, 19.337], [4.983, 8.44, 17.241], [8.374, 5.547, 16.989], [8.283, 1.244, 14.703]]}, "run_times": ["melt and quench of 2 cells with the learned potential PET-MAD, 64 runs (160 atoms): 1,939 to 7,159 s each on 4 vCPUs (AMD EPYC, Intel Xeon).", "r²SCAN relaxation, 127 runs (160 atoms): 325 to 2,593 s each on 16 vCPUs (AMD EPYC, Intel Xeon).", "HSE06 single point, 4 runs (160 atoms): 514 to 801 s each on 16 vCPUs (AMD EPYC, Intel Xeon)."]}